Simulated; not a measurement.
{"series": "Guests making the same hops into vacancies of amorphous Ru₅₀Ti₅₀, in which only the guest changes", "guest": "Mo", "host": "amorphous Ru₅₀Ti₅₀", "what": "One Mo atom on a site of Ru or Ti, hopping into a vacancy of that site's element beside it. A real glass needn't diffuse by vacancies, which can close up, above all when it's warm.", "method": "Plane-wave PAW DFT in our DFT code, in neutral cells at the host's own lattice, with a Gaussian smearing of 0.1 eV and no vibrational terms. r²SCAN relaxed the atoms to about 0.025 eV/Å, and ran climbing-image elastic bands to 0.06, at the one k-point (¼, ¼, ¼) and without the program's default test that a top has only one unstable direction. Its energies are single points with a search for lower electronic states, on a shifted 2×2×2 mesh, with a smooth cutoff centred on 510 eV, and are extrapolated to no smearing. PBEsol and RPBE have the same structures, scaled to the host's volume in that functional, with no relaxation or search of their own, so a very low barrier can come out negative. They start from r²SCAN's state, or for a foreign guest from V to Ni afresh, with a moment on it.", "search": "The learned potential PET-MAD-S 1.6 tried 24 random vacancies, each with up to three of its nearest like atoms. 20 stayed open at both ends of a hop with a barrier, and each took its easiest such hop. r²SCAN ran 12 of them for the host's own atom, and these are among those that it confirmed. So they aren't a fair sample of all its sites, and probably favour that atom over a guest. A guest starts from that atom's band. The potential also relaxed three bowed paths for it, and r²SCAN ran the lowest that went another way, if that was about as low. Other neighbours' hops, and the vacancy's way back round the guest, weren't tried.", "definitions": "The substitution energy is that of exchanging a host atom for the guest, with both elements as reservoirs. It and the binding count from any lower state to which the host relaxed once its atom was put back (host_settled_by_eV). A vacancy's formation energy is against its own element too. The binding is positive where the guest makes the vacancy cheaper to form. The barrier is the path's top over its start. The activation over the host's own atom is the guest's barrier, less that atom's on the same hop and less the binding. An element's reference is its crystal, relaxed in each functional: body-centred cubic Mo; hexagonal close-packed Ru; hexagonal close-packed Ti. A rate is (kT/h) exp(−barrier/kT), with that prefactor assumed, for a guest that is already at the start. It ignores the hop back, and so is no rate of diffusion. Neighbours lie within 0.45 Å of the sum of the two covalent radii. Charges and volumes are Bader's, and are null where the program warned of unstable basins at or beside the guest, and for Be, whose charges proved erratic. Moments are Hirshfeld's, and in a host that is otherwise no magnet a small one on the cell alone may be an artefact. atoms_near lists those within 3.6 Å of the guest, by their x, y and z from it in Å. band is at the one k-point, and gives each image's distance of the guest from its start in Å, and its energy in eV. Of the other bands, an unfinished one was usually stopped as too high, so its top is no saddle, and one to no well ends under 0.05 eV below its top. band's_warnings are the program's own codes. estimated_change_at_a_relaxed_volume_eV comes from the pressures and the bulk modulus, and isn't included in any value.", "lab_check": "This missed its check. In 14 cases in glasses of metals alone, changes between guests in the main method's mean activation over the host's own atom were set against those in measured activation energies of diffusion (Hahn et al., 1987; Dörner and Mehrer, 1991; Sharma et al., 1994; Faupel et al., 2003). They were off by a mean of 0.28 eV, or 99% of their measured size, and 3 of the 6 over 0.3 eV had the right sign. No barrier, binding, substitution energy or vacancy's energy was checked by itself.", "known_errors": "Sites differ, and one guest's barriers in one host scatter by a median 60% of their mean. A missed path leaves a barrier too high. Twice as many bowed paths from another seed moved 48 barriers by a mean of 0.000 eV (0.0% of their mean size). Going from the one k-point to the mesh moved 1309 barriers of voids and vacancies by a mean of 0.05 eV (5% of their mean size), and a 3×3×3 mesh then moved 16 voids' barriers by a mean of 0.02 eV (1% of their mean size). VASP's r²SCAN, on the same structures, differed from 23 barriers by a mean of 0.005 eV (0.5% of their mean size). The test of a top's order left 13 voids' barriers unchanged, 12 of them in metallic glasses. Three more, in trial cells of nitrides, gave no comparison, as the repeat found a lower start. No larger cell was tried.", "the_host": {"cells": "3 periodic cells with no surface, chosen from four or five for a low energy and no strong Bragg peak, though so small a cell can be partly ordered or demixed. Learned potentials quenched them from the melt (NEP89, under 1 GPa, at about 100 K/ps; PET-MAD-S 1.6 at about 100 and 2000 K/ps). The learned PET-MAD-S 1.6 annealed each briefly and kept whichever of 510 or more local disturbances, swaps of unlike atoms among them, lowered it, and r²SCAN relaxed it to about zero stress. Such a glass can still settle further, and a deposited film can be more porous, less pure or crystalline.", "atoms_in_a_cell": {"Ru": 50, "Ti": 50}, "in_r²SCAN_without_spin": {"density_g_cm3": 8.17, "one_cell's_rough_bulk_modulus_GPa": 200, "states_at_the_Fermi_level_per_eV_and_atom": 0.7, "mean_Bader_charges_e": {"Ru": -1.29, "Ti": 1.29}}}, "over_the_hops": {"on_Ru_sites": {"substitution_energy_eV": {"count": 3, "mean": {"r²SCAN": 0.94, "PBEsol": 0.79, "RPBE": 0.82}, "r²SCAN's_range": [0.58, 1.18], "r²SCAN's_standard_error": 0.18, "methods'_agreement_beyond_0.05_eV": {"on_each_member's_sign": {"agree": 3, "disagree": 0}, "on_each_pair's_order": {"agree": 3, "disagree": 0}}}, "binding_to_the_vacancy_eV": {"count": 3, "mean": {"PBEsol": -0.13, "RPBE": -0.14}, "r²SCAN's_range": [-0.21, -0.07], "r²SCAN's_standard_error": 0.04, "methods'_agreement_beyond_0.05_eV": {"on_each_member's_sign": {"agree": 3, "disagree": 0}, "on_each_pair's_order": {"agree": 1, "disagree": 0, "too_close_to_tell": 2}}}, "barrier_eV": {"count": 3, "mean": {"r²SCAN": 0.58, "PBEsol": 0.53, "RPBE": 0.54}, "r²SCAN's_range": [0.36, 0.86], "r²SCAN's_standard_error": 0.15, "methods'_agreement_beyond_0.05_eV": {"on_each_member's_sign": {"agree": 3, "disagree": 0}, "on_each_pair's_order": {"agree": 3, "disagree": 0}}}, "activation_over_the_host's_own_atom_eV": {"count": 3, "mean": {"r²SCAN": -0.02, "PBEsol": -0.03, "RPBE": 0.01}, "r²SCAN's_range": [-0.26, 0.33], "r²SCAN's_standard_error": 0.18, "methods'_agreement_beyond_0.05_eV": {"on_each_member's_sign": {"agree": 3, "disagree": 0}, "on_each_pair's_order": {"agree": 3, "disagree": 0}}}}, "on_Ti_sites": {"substitution_energy_eV": {"count": 1, "mean": {"r²SCAN": 1.17, "PBEsol": 1.05, "RPBE": 1.01}, "methods'_agreement_beyond_0.05_eV": {"on_each_member's_sign": {"agree": 1, "disagree": 0}}}, "binding_to_the_vacancy_eV": null, "barrier_eV": null, "activation_over_the_host's_own_atom_eV": null}}, "hops": [{"hop": 1, "cell": 1, "between_sites_of": "Ru", "barrier_eV": {"r²SCAN": 0.36, "PBEsol": 0.34, "RPBE": 0.36}, "end_over_start_eV": {"r²SCAN": 0.24, "PBEsol": 0.24, "RPBE": 0.24}, "substitution_energy_eV": {"r²SCAN": 1.06, "PBEsol": 0.91, "RPBE": 0.95}, "binding_to_the_vacancy_eV": {"r²SCAN": -0.09, "PBEsol": -0.11, "RPBE": -0.1}, "activation_over_the_host's_own_atom_eV": {"r²SCAN": -0.26, "PBEsol": -0.28, "RPBE": -0.22}, "barrier_of_the_host's_own_atom_eV": {"r²SCAN": 0.7, "RPBE": 0.68}, "vacancy's_formation_energy_with_no_guest_eV": {"r²SCAN": 1.43, "PBEsol": 1.34, "RPBE": 1.22}, "log10_of_the_hop's_rate_per_s": {"100 °C": {"r²SCAN": 8.1, "PBEsol": 8.4, "RPBE": 8.0, "spread": 0.4}, "400 °C": {"r²SCAN": 10.5, "PBEsol": 10.6, "RPBE": 10.4, "spread": 0.2}}, "in_r²SCAN": {"with_no_vacancy": {"distance_from_the_site_Å": 0.1, "neighbours": {"Ru": {"count": 5, "shortest_Å": 2.55, "mean_Å": 2.96}, "Ti": {"count": 8, "shortest_Å": 2.53, "mean_Å": 2.82}}, "charge_e": -0.81, "volume_Å³": 20.5, "moment_μB": 0.0}, "at_the_start": {"neighbours": {"Ru": {"count": 2, "shortest_Å": 2.56, "mean_Å": 2.64}, "Ti": {"count": 9, "shortest_Å": 2.6, "mean_Å": 2.87}}, "charge_e": -1.21, "volume_Å³": 23.9, "moment_μB": 0.0, "atoms_near": "Ru 1.63 -1.93 -0.42; Ti -2.30 -1.06 -0.59; Ru 2.59 0.62 0.56; Ti -1.67 -0.39 2.14; Ti 0.53 1.64 2.20; Ti -0.12 -1.65 -2.30; Ti -0.66 1.36 -2.40; Ti -2.20 1.87 0.64; Ti 2.21 0.18 -1.96; Ti 0.68 2.91 -0.27; Ti -0.50 -3.03 0.52"}, "at_the_top": {"neighbours": {"Ru": {"count": 4, "shortest_Å": 2.54, "mean_Å": 2.96}, "Ti": {"count": 10, "shortest_Å": 2.64, "mean_Å": 3.1}}, "charge_e": -0.78, "volume_Å³": 23.0, "moment_μB": 0.0, "atoms_near": "Ru 1.65 -1.63 -1.05; Ti -2.10 0.32 1.57; Ru 2.43 1.08 -0.02; Ti 0.24 2.14 1.66; Ti -2.44 -0.50 -1.20; Ti -0.67 -2.79 -0.22; Ti -0.28 -1.28 -2.69; Ti 1.96 0.58 -2.49; Ru 1.00 -2.37 2.00; Ti 0.48 3.15 -0.87; Ru 2.17 0.23 2.61; Ti -2.48 2.40 -0.07; Ti 3.07 -1.30 1.03; Ru -1.80 -1.97 2.25; Ti -0.98 1.63 -2.94"}, "moving_most_across_the_top": "the guest", "at_the_end": {"neighbours": {"Ru": {"count": 5, "shortest_Å": 2.47, "mean_Å": 2.82}, "Ti": {"count": 6, "shortest_Å": 2.53, "mean_Å": 2.8}}, "charge_e": -0.49, "volume_Å³": 20.5, "moment_μB": 0.0}, "jump_Å": 1.56, "neighbours_left_behind": 5, "other_atoms_that_moved_over_1_Å": [], "band": [[0.0, 0.0], [0.2, 0.04], [0.4, 0.15], [0.9, 0.31], [1.3, 0.27], [1.4, 0.26], [1.6, 0.23]], "moved_with_spin": false, "rise_in_the_cell's_pressure_from_start_to_top_GPa": 0.0, "estimated_change_at_a_relaxed_volume_eV": {"barrier": 0.0}}}, {"hop": 2, "cell": 1, "between_sites_of": "Ru", "barrier_eV": {"r²SCAN": 0.86, "PBEsol": 0.83, "RPBE": 0.81}, "end_over_start_eV": {"r²SCAN": 0.34, "PBEsol": 0.4, "RPBE": 0.35}, "substitution_energy_eV": {"r²SCAN": 1.18, "RPBE": 1.05}, "binding_to_the_vacancy_eV": {"r²SCAN": -0.21, "PBEsol": -0.16, "RPBE": -0.2}, "activation_over_the_host's_own_atom_eV": {"r²SCAN": 0.33, "PBEsol": 0.29, "RPBE": 0.34}, "barrier_of_the_host's_own_atom_eV": {"r²SCAN": 0.74, "PBEsol": 0.69, "RPBE": 0.67}, "vacancy's_formation_energy_with_no_guest_eV": {"r²SCAN": 1.45, "PBEsol": 1.38, "RPBE": 1.3}, "log10_of_the_hop's_rate_per_s": {"100 °C": {"r²SCAN": 1.3, "PBEsol": 1.7, "RPBE": 2.0, "spread": 0.7}, "400 °C": {"r²SCAN": 6.7, "PBEsol": 6.9, "RPBE": 7.1, "spread": 0.4}}, "in_r²SCAN": {"with_no_vacancy": {"distance_from_the_site_Å": 0.1, "neighbours": {"Ru": {"count": 5, "shortest_Å": 2.58, "mean_Å": 2.94}, "Ti": {"count": 7, "shortest_Å": 2.64, "mean_Å": 2.7}}, "charge_e": -0.76, "volume_Å³": 20.0, "moment_μB": 0.0}, "at_the_start": {"neighbours": {"Ru": {"count": 4, "shortest_Å": 2.8, "mean_Å": 3.13}, "Ti": {"count": 8, "shortest_Å": 2.6, "mean_Å": 2.76}}, "charge_e": -1.24, "volume_Å³": 23.5, "moment_μB": 0.0, "atoms_near": "Ti -1.24 2.16 0.74; Ti 2.58 0.36 0.26; Ti -2.26 -0.65 1.17; Ti 0.68 -1.69 1.89; Ti 0.77 1.64 -1.92; Ti 0.53 -2.42 -1.10; Ru -0.57 -0.56 -2.68; Ti -2.41 0.27 -1.51; Ru -2.04 -2.23 -0.81; Ru 2.14 -0.75 -2.34; Ru 1.90 2.74 0.16; Ti -0.65 0.75 3.26"}, "at_the_top": {"neighbours": {"Ru": {"count": 1, "shortest_Å": 2.84, "mean_Å": 2.84}, "Ti": {"count": 8, "shortest_Å": 2.42, "mean_Å": 2.78}}, "charge_e": -1.39, "volume_Å³": 25.0, "moment_μB": 0.0, "atoms_near": "Ti -1.71 1.69 -0.31; Ti 2.27 -0.37 -1.04; Ti 0.44 -2.39 0.85; Ti -1.13 0.32 2.33; Ti -2.52 -1.22 0.01; Ru 1.60 2.15 -0.94; Ti 0.48 2.54 1.37; Ti 0.31 0.91 -2.87; Ti 0.01 -2.66 -2.07; Ru 3.10 1.04 1.24"}, "moving_most_across_the_top": "the guest", "at_the_end": {"neighbours": {"Ru": {"count": 3, "shortest_Å": 2.91, "mean_Å": 3.03}, "Ti": {"count": 8, "shortest_Å": 2.44, "mean_Å": 2.78}}, "charge_e": -1.17, "volume_Å³": 23.7, "moment_μB": 0.0}, "jump_Å": 2.0, "neighbours_left_behind": 6, "other_atoms_that_moved_over_1_Å": [], "band": [[0.0, 0.0], [0.3, 0.18], [0.9, 0.59], [1.3], [1.6, 0.56], [1.9, 0.36], [2.0, 0.31]], "moved_with_spin": false, "rise_in_the_cell's_pressure_from_start_to_top_GPa": 0.04, "estimated_change_at_a_relaxed_volume_eV": {"barrier": 0.0}}}, {"hop": 3, "cell": 2, "between_sites_of": "Ru", "barrier_eV": {"r²SCAN": 0.54, "PBEsol": 0.44, "RPBE": 0.44}, "end_over_start_eV": {"r²SCAN": -0.46, "PBEsol": -0.42, "RPBE": -0.41}, "substitution_energy_eV": {"r²SCAN": 0.58, "PBEsol": 0.44, "RPBE": 0.46}, "binding_to_the_vacancy_eV": {"r²SCAN": -0.07, "PBEsol": -0.11}, "activation_over_the_host's_own_atom_eV": {"PBEsol": -0.11, "RPBE": -0.09}, "vacancy's_formation_energy_with_no_guest_eV": {"PBEsol": 1.84, "RPBE": 1.68}, "log10_of_the_hop's_rate_per_s": {"100 °C": {"r²SCAN": 5.7, "PBEsol": 7.0, "RPBE": 7.0, "spread": 1.3}, "400 °C": {"r²SCAN": 9.1, "PBEsol": 9.9, "RPBE": 9.9, "spread": 0.8}}, "in_r²SCAN": {"with_no_vacancy": {"distance_from_the_site_Å": 0.3, "neighbours": {"Ru": {"count": 8, "shortest_Å": 2.5, "mean_Å": 2.74}, "Ti": {"count": 5, "shortest_Å": 2.73, "mean_Å": 2.91}}, "charge_e": 0.23, "volume_Å³": 15.6, "moment_μB": 0.0}, "at_the_start": {"neighbours": {"Ru": {"count": 7, "shortest_Å": 2.46, "mean_Å": 2.76}, "Ti": {"count": 5, "shortest_Å": 2.68, "mean_Å": 2.91}}, "charge_e": 0.16, "volume_Å³": 16.7, "moment_μB": 0.0, "cell's_moment_μB": 0.9, "atoms_near": "Ru -2.31 -0.80 0.25; Ru 0.65 1.53 -2.04; Ru -0.37 -2.64 0.11; Ti 1.11 0.26 2.42; Ti -1.49 0.01 -2.24; Ru -1.26 1.24 2.11; Ti 0.71 2.64 0.32; Ru 2.64 0.83 0.15; Ti 2.01 -2.03 -0.14; Ru 0.74 -1.48 -2.44; Ru -1.16 -1.44 2.51; Ti 2.73 -0.05 -2.30"}, "at_the_top": {"neighbours": {"Ru": {"count": 5, "shortest_Å": 2.42, "mean_Å": 2.83}, "Ti": {"count": 6, "shortest_Å": 2.53, "mean_Å": 2.91}}, "charge_e": -0.13, "volume_Å³": 19.4, "moment_μB": 0.0, "atoms_near": "Ru -1.46 -1.93 0.09; Ti 1.93 1.63 0.01; Ru -1.18 0.03 2.27; Ru 1.40 0.29 -2.30; Ti -0.57 -1.32 -2.40; Ti 1.72 -0.78 2.17; Ti -2.89 -0.03 -0.35; Ru 0.78 1.97 2.27; Ti -1.77 2.23 1.30; Ti -1.51 1.60 -2.37; Ru -0.20 -2.55 2.22; Ru 3.48 -0.35 -0.10; Ru 0.49 2.96 -1.82"}, "moving_most_across_the_top": "the guest", "at_the_end": {"neighbours": {"Ru": {"count": 6, "shortest_Å": 2.54, "mean_Å": 2.84}, "Ti": {"count": 7, "shortest_Å": 2.52, "mean_Å": 2.89}}, "charge_e": -0.26, "volume_Å³": 18.4, "moment_μB": 0.0}, "jump_Å": 2.34, "neighbours_left_behind": 6, "other_atoms_that_moved_over_1_Å": [], "band": [[0.0, 0.0], [0.1, 0.05], [0.1, 0.05], [0.3, 0.14], [0.6, 0.17], [1.1, 0.32], [1.5, 0.45], [2.1, -0.05], [2.3, -0.41], [2.3, -0.5]], "moved_with_spin": false, "rise_in_the_cell's_pressure_from_start_to_top_GPa": -0.14, "estimated_change_at_a_relaxed_volume_eV": {"barrier": 0.0}}}, {"hop": 4, "cell": 3, "between_sites_of": "Ti", "no_barrier": "Beside this guest, a host atom (Ru) moved into the vacancy, so the guest doesn't make this hop.", "no_binding": "The vacancy didn't stay open beside this guest.", "substitution_energy_eV": {"r²SCAN": 1.17, "PBEsol": 1.05, "RPBE": 1.01}, "vacancy's_formation_energy_with_no_guest_eV": {"r²SCAN": 2.28, "PBEsol": 2.26, "RPBE": 2.06}, "in_r²SCAN": {"with_no_vacancy": {"distance_from_the_site_Å": 0.1, "neighbours": {"Ru": {"count": 7, "shortest_Å": 2.51, "mean_Å": 2.65}, "Ti": {"count": 6, "shortest_Å": 2.67, "mean_Å": 3.03}}, "charge_e": 0.36, "volume_Å³": 15.1, "moment_μB": 0.0}, "at_the_start": {"neighbours": {"Ru": {"count": 8, "shortest_Å": 2.48, "mean_Å": 2.66}, "Ti": {"count": 5, "shortest_Å": 2.84, "mean_Å": 3.08}}, "charge_e": 0.57, "volume_Å³": 14.0, "moment_μB": 0.0, "atoms_near": "Ru 2.37 -0.66 0.23; Ru -1.35 -1.21 1.69; Ru -0.86 2.18 -0.92; Ru 1.44 1.91 0.83; Ru -0.72 -0.29 -2.52; Ru 0.32 -2.59 -0.55; Ru 1.69 1.26 -1.84; Ti -2.13 -1.70 -0.80; Ti 1.08 0.34 2.71; Ti -2.92 0.99 0.50; Ru -1.18 1.51 2.48; Ti 1.05 -2.28 1.98; Ti 1.90 -1.06 -2.48"}}}], "run_times": ["r²SCAN relaxations and elastic bands in our DFT code, for a hop into a vacancy, 4 runs (99 atoms): 27 to 46 s each on one H200.", "searches for lower electronic states, and single points in r²SCAN, PBEsol and RPBE, in our DFT code, 10 runs (99 to 100 atoms): 41 to 127 s each on one H200.", "a search for paths on the learned potential PET-MAD-S 1.6, 4 runs (99 atoms): 467 to 1,130 s each on 4 vCPUs (AMD EPYC, Intel Xeon).", "r²SCAN relaxations and elastic bands in our DFT code, for a hop into a vacancy, 4 runs (99 atoms): 503 to 1,541 s each on 16 vCPUs (AMD EPYC).", "r²SCAN relaxations in our DFT code, of a guest on the host's site, 4 runs (100 atoms): 152 to 334 s each on 8 vCPUs (AMD EPYC).", "searches for lower electronic states, and single points in r²SCAN, PBEsol and RPBE, in our DFT code, 4 runs (100 atoms): 1,262 to 1,469 s each on 16 vCPUs (AMD EPYC, Intel Xeon).", "r²SCAN relaxation of an element's crystal in our DFT code, 3 runs (1 to 2 atoms): 9 to 12 s each on 8 vCPUs (AMD EPYC).", "PBEsol relaxation of an element's crystal in our DFT code, 3 runs (1 to 2 atoms): 7 to 9 s each on 8 vCPUs (AMD EPYC).", "RPBE relaxation of an element's crystal in our DFT code, 3 runs (1 to 2 atoms): 6 to 8 s each on 8 vCPUs (AMD EPYC).", "searches for lower electronic states, and single points in r²SCAN, PBEsol and RPBE, in our DFT code (100 atoms): 43 s on one H100."]}